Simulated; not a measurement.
{"formula": "Ag14ZnIn", "space_group": "Amm2", "property": "Bader charges", "method": {"name": "r²SCAN, with Bader's analysis of the density", "program": "our DFT code", "known_error": "In our tests on over 100 crystals, our DFT code's and VASP's mean charges of an element differed by 0.01 e in the median, and by about 0.3 e at most, in perchlorates, where our DFT code's match a calculation with all the electrons."}, "notes": ["Sites are numbered by element in the order of the structure's list, and are given only where an element's atoms differ by 0.05 e or more.", "A Bader charge is not an oxidation state: in a salt it's usually smaller, and in an alloy it also counts how the atoms share the space.", "Our own script averages the atoms' charges, and gives any maximum of the density on a bond between two like atoms of a non-metal or metalloid to those atoms.", "Electrons between the atoms, as in an electride, count as an atom's unless the density has a maximum there."], "values": {"mean_charges_e": {"Ag": -0.04, "Zn": 0.23, "In": 0.4}, "charges_of_unlike_sites_e": {"Ag1": -0.01, "Ag2": -0.01, "Ag3": -0.03, "Ag4": -0.02, "Ag5": 0.0, "Ag6": -0.12, "Ag7": -0.06}, "mean_basin_volumes_Å3": {"Ag": 17.5, "Zn": 14.7, "In": 18.1}}, "structure": {"cell": {"a": 9.521, "b": 5.874, "c": 9.947}, "sites": [["Ag", "2a", 0, 0, 0.0002], ["Ag", "2a", 0, 0, 0.5], ["Ag", "4c", 0.2459, 0, 0.1696], ["Ag", "4c", 0.2513, 0, 0.6705], ["Ag", "4d", 0, 0.2486, 0.7506], ["Ag", "4e", 0.5, 0.2486, 0.0911], ["Ag", "8f", 0.2503, 0.2464, 0.9197], ["Zn", "2b", 0.5, 0, 0.8414], ["In", "2b", 0.5, 0, 0.341]], "relaxed_in": "r²SCAN", "starting_structure": "a calculated one from the Alexandria database"}, "ground_state": {"method": "r²SCAN", "program": "our DFT code", "energy_above_hull_meV_per_atom": 16, "magnetic_order": "none"}, "run_times": {"this_property": ["Our DFT code, r²SCAN single point with Bader charges (16 atoms, 864 k-points): 1.8 min on 16 vCPUs (Intel Xeon)."]}}